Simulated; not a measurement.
{"formula": "LiAgTcBr6", "space_group": "P-31c", "property": "refractive index and optical absorption", "method": {"name": "r²SCAN+rVV10 by independent particles, moved to HSE06's gap, without excitons, local fields, phonons or spin–orbit coupling", "program": "dft", "known_error": "We have no test on magnets, and in our tests on 54 other crystals with direct gaps over 1.2 eV, it missed the refractive index measured below the gap by 3% on average."}, "notes": ["In a magnet one shift for all transitions is crude, and those within an ion's own shell, which colour many such crystals, are missing.", "The onsets share the error of HSE06's gap. In our one test on a magnet of a 4d or 5d metal HSE06's gap was about 2 eV wider than the measured one, and in 44 magnetic insulators of 3d metals it missed by 0.7 eV on average.", "The remaining notes are on the crystal's structure and ground state.", "Without a U, the gap in r²SCAN+rVV10 of a compound with moments on an open d shell can be several times too narrow.", "r²SCAN+rVV10 can choose the wrong magnetic order, or give one to a crystal that really has none."], "caution": "Some of these results are doubtful; see the notes after them.", "structure": {"cell": {"a": 6.611, "c": 12.196}, "sites": [["Li", "2c", "1/3", "2/3", 0.25], ["Ag", "2b", 0, 0, 0], ["Tc", "2d", "2/3", "1/3", 0.25], ["Br", "12i", 0.0162, 0.3618, 0.6302]], "relaxed_in": "r²SCAN+rVV10", "starting_structure": "a calculated one from the Alexandria database"}, "values": {"refractive_index_at_long_wavelengths": 2.38, "electronic_permittivity": 5.66, "refractive_index_at_589_nm": 2.77, "refractive_index_at_589_nm_by_polarisation": {"across c": 2.74, "along c": 2.83}, "birefringence_at_long_wavelengths": 0.041, "birefringence_at_589_nm": 0.097, "abbe_number": null, "onset_of_direct_absorption_at_1_per_μm_eV": 2.29, "onset_above_band_gap_eV": 0.18, "onset_of_direct_absorption_at_10_per_μm_eV": 2.46, "direct_absorption_at_589_nm_per_μm": 0, "efficiency_of_an_ideal_solar_cell_0.5_μm_thick_by_direct_absorption_percent": 15.4}, "ground_state": {"method": "r²SCAN+rVV10", "program": "dft", "energy_above_hull_meV_per_atom": 16, "magnetic_order": "antiferromagnetic"}, "notes_on_the_results": {"notes": ["Every transition is moved up by 0.86 eV, which makes the least direct gap 2.20 eV, as in HSE06. The band gap in HSE06 is 2.11 eV, and without phonons nothing is absorbed between the two.", "The transition across r²SCAN+rVV10's least direct gap is weak: its Kane energy 2|p|²/m is 0.01 eV, as a mean over polarisations (0.00 across c and 0.04 along c). The first transition at that point whose mean Kane energy is 1 eV or more lies 0.96 eV higher.", "The polarisations' onsets lie close together: their spread, from where one reaches 1 per μm to where all do, is 0.03 eV.", "Up to 9 eV, the mean ε₂, smoothed by 0.1 eV, has peaks of 5.4 at 3.1 eV, 5.2 at 4.2 eV and 3.1 at 5.9 eV.", "The mean index rises by 0.5520 from 656 to 486 nm, for an Abbe number of 3.2, which doesn't count, since the crystal absorbs at or near those wavelengths.", "Sunlight (AM1.5G) offers 12.3 mA/cm² above the band gap of 2.11 eV, of which a film 500 nm thick on a mirror, with no reflection at its front, absorbs 9.3 by direct transitions. With only the radiative loss of a perfect absorber with that gap, a film's efficiency would be 15.4%.", "The order of its spins splits polarisations that the given structure makes alike, so the spread of the onsets is unsure, and the birefringence may owe something to that order."]}, "run_times": {"this_property": ["HSE06 single point with band energies (36 atoms, 6 k-points, bands at 8 k-points, spin-polarised): 2.9 min on 32 vCPUs (Intel Xeon).", "r²SCAN+rVV10 single point with independent-particle optics (36 atoms, 54 k-points, 344 bands, k·p interpolation between the k-points, spin-polarised): 4.7 min on 16 vCPUs (Intel Xeon).", "r²SCAN+rVV10 single point with independent-particle optics (36 atoms, 54 k-points, 1 k-point for the optics, 74 empty bands, spin-polarised): 98 s on 16 vCPUs (Intel Xeon).", "Together these used 3.2 vCPU-hours."]}}